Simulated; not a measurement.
{"title": "CH₃* → CH₃(g), at a surface Al atom on AlAs(110)", "sort": "desorption of a radical", "process": "epitaxy on AlAs from the vapour, or its doping, pretreatment or contamination", "equation": "CH₃* → CH₃(g)", "surface": "AlAs(110): unreconstructed, and the face of cleavage rather than the usual one of growth. It is clean but for the reacting site. The site is two bonded surface atoms (Al and As), of which the first bears CH₃ and the second nothing. The step takes place at the first of those two atoms. In the equation, * marks a group on the surface.", "series": [{"series": "desorption of a radical, as the crystal changes (reaction: CH₃* → CH₃(g); face: (110); cover of the other sites: none; other atom's group: nothing)", "what_changes": "the crystal", "here": "AlAs, at a surface Al atom"}, {"series": "desorption of a radical, as the reaction changes (crystal: AlAs; face: (110); cover of the other sites: none; other atom's group: nothing; at a surface Al atom)", "what_changes": "the reaction", "here": "CH₃* → CH₃(g)"}, {"series": "desorption of a radical, as the face changes (reaction: CH₃* → CH₃(g); crystal: AlAs; cover of the other sites: none; other atom's group: nothing)", "what_changes": "the face", "here": "(110), at a surface Al atom"}], "method": {"slab": "The slab has 5 atomic layers, and was built at the bulk's r²SCAN+rVV10 lattice constants. Its lowest layer is held, as is the underside's ending of H. The top's reconstruction and cover were chosen, and weren't tested against others. For this record DFT relaxed all but the 24 held atoms of the slab's 76 (Al₃₀As₃₀CH₁₅), in a periodic cell of 12.02 by 11.33 Å at 90° (1.36 nm²) that is 25 Å high.", "dft": "Plane-wave PAW DFT in our DFT code, with a cutoff of 510 eV (around which the plane waves fade out), a 2×2 mesh of k-points shifted from Γ by 0.5 and 0.5 of a step, Gaussian smearing of 0.02 eV and a dipole correction. Each gas is one molecule in a box, at the same cutoff. Structures were converged on r²SCAN+rVV10's own forces, to 0.03 eV/Å unless a doubt says otherwise, by our optimiser, in which a learned potential only chooses the next point. Each energy is then a single point with a search for lower electronic states, magnetic ones included. The values in HSE06-D3(BJ), rev-vdW-DF2, RPBE and ωB97M-V are such single points on r²SCAN+rVV10's structures, and not those methods' own minima or saddles. RPBE has no dispersion term, so can put a state that dispersion binds, as it does a large adsorbed molecule, far too high.", "search": "Where a state's sites or forms were searched, that was done with the potential PET-MAD (PET-MAD-S 1.6, learned from r²SCAN without spin), with D3(BJ) added. DFT relaxed the lowest few, and its lowest is given, passing over any that were seen to have split or swapped atoms. A lower form may exist.", "warnings": "The optimiser's points go through the program's interface for dynamics, which can warn of a trajectory's energy whenever the search jumps to an unrelated structure. A real change of electronic state at a given structure shows against its single point, and is then listed as a doubt."}, "known_errors": ["Too few measurements were found to check this sort of step. Against the measured barrier to methyl's desorption from GaAs(001), whose face and coverage needn't be ours, r²SCAN+rVV10 was 0.37 eV too low (19% of its size). On the same structures the error was 0.26 eV (13%) in HSE06-D3(BJ), 0.36 eV (18%) in rev-vdW-DF2, 0.74 eV (38%) in RPBE.", "On our structures, mostly of non-metals, VASP's single points repeated 133 of r²SCAN+rVV10's barriers to 0.008 eV on average (1% of their mean size), and 159 reaction energies to 0.012 eV (1%). A finer k-mesh moved such values by under 0.01 eV on average (under 1%), and by 0.17 eV at most.", "Energies are electronic ones, extrapolated to no smearing, with no zero-point, thermal or entropy terms and no spin–orbit coupling. They hold for this slab and coverage, and the slab's size wasn't varied for this case."], "values": [{"quantity": "desorption energy", "definition": "The energy that it takes to break the Al–C bond and carry the radical to the gas, with the surface relaxed before and after. No path between the two was calculated.", "eV": {"r²SCAN+rVV10": 1.5, "HSE06-D3(BJ)": 1.59, "rev-vdW-DF2": 1.59, "RPBE": 1.2}, "agreement": "The slab's 3 methods with dispersion agree on the sign, and span 0.09 eV, or 6% of r²SCAN+rVV10's value. RPBE, without dispersion, has the same sign as r²SCAN+rVV10."}], "states": {"about": "All of these are r²SCAN+rVV10's, unless a key names another method. An atom's number is its place in the cell, and a bonded neighbour is any atom within about 1.3 times the sum of the covalent radii, which at a saddle can be a mere contact. Atoms' moments are Hirshfeld's. A slab's gap and edges are those of the whole thin slab at its k-points, surface states and underside included, so they aren't the material's own. Those points omit Γ, so they can overstate even the slab's gap, and serve only to compare states. Where a molecule has no bound empty level, its LUMO is a state of its box. The dipole is the whole cell's, and is positive where its positive end is on top.", "each": [{"state": "the surface before", "formula": "Al₃₀As₃₀CH₁₅", "forms_relaxed_by_dft": 2, "bonded_neighbours_Å": {"Al8": "C73 1.95, As4 2.45, As20 2.51, As5 2.54", "C73": "H76 1.09, H74 1.09, H75 1.09, Al8 1.95"}, "bader_charges_e": {"Al8": 2.18, "C73": -0.75}, "moments_muB": {"cell": 1.0, "As5": 0.64}, "gap_eV": {"r²SCAN+rVV10": 0.79, "HSE06-D3(BJ)": 1.23}, "band_edges_from_the_vacuum_eV": {"r²SCAN+rVV10": {"highest_filled": -5.74, "lowest_empty": -4.94}, "HSE06-D3(BJ)": {"highest_filled": -5.94, "lowest_empty": -4.7}}, "dipole_e_Å": 0.06, "positions_Å": "As4 1.97 3.97 15.54; As5 5.94 4.34 15.11; Al8 3.78 5.62 15.47; As20 4.01 6.96 13.36; C73 3.93 6.63 17.13; H74 3.07 7.29 17.27; H75 3.97 5.94 17.98; H76 4.83 7.25 17.16"}, {"state": "the surface after", "formula": "Al₃₀As₃₀H₁₂", "forms_relaxed_by_dft": 2, "bonded_neighbours_Å": {"Al8": "As5 2.41, As20 2.41, As4 2.41"}, "bader_charges_e": {"Al8": 1.97}, "gap_eV": {"r²SCAN+rVV10": 1.86, "HSE06-D3(BJ)": 2.21}, "band_edges_from_the_vacuum_eV": {"r²SCAN+rVV10": {"highest_filled": -5.81, "lowest_empty": -3.95}, "HSE06-D3(BJ)": {"highest_filled": -6.01, "lowest_empty": -3.8}}, "dipole_e_Å": 0.06, "positions_Å": "As4 2.01 4.01 15.51; As5 6.01 4.01 15.51; Al8 4.01 5.18 14.85; As20 4.01 7.03 13.29"}, {"state": "CH₃ in the gas", "formula": "CH₃", "bonded_neighbours_Å": {"C1": "H4 1.08, H3 1.08, H2 1.08"}, "bader_charges_e": {"C1": -0.1}, "moments_muB": {"molecule": 1.0, "C1": 0.82}, "homo_lumo_gap_eV": {"r²SCAN+rVV10": 3.84, "HSE06-D3(BJ)": 4.4}}]}, "run_times": ["relaxations with the learned potential PET-MAD and D3(BJ), 2 runs (72 to 76 atoms): 16 to 21 s each on 8 vCPUs (AMD EPYC).", "r²SCAN+rVV10 relaxation in our DFT code, with the learned potential PET-MAD choosing the steps, 4 runs (72 to 76 atoms): 89 to 844 s each on 16 vCPUs (Intel Xeon, Intel Xeon 6975P-C).", "r²SCAN+rVV10 single point in our DFT code, with a search for lower electronic states, 4 runs (72 to 76 atoms): 76 to 305 s each on 16 vCPUs (AMD EPYC, Intel Xeon).", "rev-vdW-DF2 single point in our DFT code, with a search for lower electronic states, 2 runs (72 to 76 atoms): 86 to 124 s each on 16 vCPUs (AMD EPYC, Intel Xeon).", "RPBE single point in our DFT code, with a search for lower electronic states, 2 runs (72 to 76 atoms): 101 to 184 s each on 16 vCPUs (Intel Xeon).", "HSE06-D3(BJ) single point in our DFT code, with a search for lower electronic states, 2 runs (72 to 76 atoms): 419 to 582 s each on 16 vCPUs (AMD EPYC).", "ωB97M-V single point in our DFT code, with a search for lower electronic states (72 atoms): 5,268 s on 16 vCPUs (Intel Xeon).", "r²SCAN+rVV10 relaxation of a molecule in our DFT code, with the learned potential PET-MAD choosing the steps (4 atoms): 38 s on 8 vCPUs (AMD EPYC).", "r²SCAN+rVV10 single point of a molecule in our DFT code, with a search for lower electronic states (4 atoms): 19 s on 8 vCPUs (AMD EPYC).", "rev-vdW-DF2 single point of a molecule in our DFT code, with a search for lower electronic states (4 atoms): 12 s on 8 vCPUs (AMD EPYC).", "RPBE single point of a molecule in our DFT code, with a search for lower electronic states (4 atoms): 8 s on 8 vCPUs (AMD EPYC).", "HSE06-D3(BJ) single point of a molecule in our DFT code, with a search for lower electronic states (4 atoms): 12 s on 8 vCPUs (AMD EPYC).", "ωB97M-V single point of a molecule in our DFT code, with a search for lower electronic states (4 atoms): 27 s on 8 vCPUs (AMD EPYC)."]}